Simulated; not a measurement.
{"formula": "Mn(PO4)F", "space_group": "P2_1/c", "property": "magnetic ground state among collinear orders", "method": {"name": "r²SCAN+U (U = 1.7 eV on Mn)", "program": "dft", "known_error": "On oxides and halides with a U in our tests, it told rightly whether a magnet has a net moment or is an antiferromagnet in 158 of 184, missed measured ordered moments by 0.3 μB on average, and gave an order to 10 of 11 that really have none. Its competing phases and elements may have used any of our builds. Put on one zero, their energies agreed within 0.13 meV per atom in nine of ten, but about one magnetic run in fifty ended in another state."}, "notes": ["The moments are spins alone, and a site's is that within a sphere whose radius is about 0.4 of its atom's shortest bond.", "A label such as Mn1 counts that element's sites, in the structure's order.", "In our tests on oxides, the gap in r²SCAN with a U missed measured ones by 0.5 eV on average, and was about as often too wide as too narrow."], "caution": "Some of these results are doubtful; see the notes after them.", "values": {"magnetic_order": "ferromagnetic", "kind_of_order_is_decided_in_this_method": true, "net_moment_μB_per_formula_unit": 3.0, "magnetisation_T": 0.44, "site_moments_μB": {"Mn1": 2.53, "Mn2": 2.55}, "list_of_orders": [{"order": "parallel spins", "energy_meV_per_magnetic_atom": 0}, {"order": "spins opposed in none of the Mn2–Mn2 pairs at 3.66 Å, half of the Mn1–Mn1 pairs at 3.66 Å and none of the Mn2–Mn2 pairs at 4.57 Å", "energy_meV_per_magnetic_atom": 3.0}, {"order": "spins opposed in none of the Mn2–Mn2 pairs at 3.66 Å, none of the Mn1–Mn1 pairs at 3.66 Å and all of the Mn2–Mn2 pairs at 4.57 Å", "energy_meV_per_magnetic_atom": 3.0}, {"order": "spins opposed in all of the Mn2–Mn2 pairs at 3.66 Å, all of the Mn1–Mn1 pairs at 3.66 Å and none of the Mn2–Mn2 pairs at 4.57 Å", "energy_meV_per_magnetic_atom": 6.8}]}, "structure": {"cell": {"a": 12.415, "b": 4.828, "c": 12.282, "beta": 119.23}, "sites": [["Mn", "4e", 0.0687, 0.2424, 0.1898], ["Mn", "4e", 0.4346, 0.7213, 0.1219], ["P", "4e", 0.1581, 0.7427, 0.0885], ["P", "4e", 0.3432, 0.2155, 0.9311], ["O", "4e", 0.0814, 0.6676, 0.4525], ["O", "4e", 0.1313, 0.5887, 0.6787], ["O", "4e", 0.1319, 0.0652, 0.6028], ["O", "4e", 0.2057, 0.3151, 0.342], ["O", "4e", 0.2937, 0.6992, 0.6317], ["O", "4e", 0.387, 0.5833, 0.478], ["O", "4e", 0.3629, 0.1026, 0.5419], ["O", "4e", 0.4104, 0.1627, 0.3656], ["F", "4e", -0.0067, 0.5589, 0.2127], ["F", "4e", 0.5065, 0.0393, 0.2208]], "relaxed_in": "r²SCAN+U (U = 1.7 eV on Mn)", "starting_structure": "a calculated one from the Materials Project"}, "ground_state": {"method": "r²SCAN+U", "program": "dft", "energy_above_hull_meV_per_atom": 31}, "notes_on_the_results": {"notes": ["By their coarse meshes of k-points, the list's energies can be several meV off.", "The pairs that F bridges at over 140° are Mn–F–Mn at 3.66 Å (148°).", "This is the lowest state found from 56 collinear starts. The list's distances and energies, per Mn, are from rougher runs with fewer k-points, on the structure relaxed from parallel spins. With the full k-points, and relaxed only where that promised a gain, the best other state (spins opposed in none of the Mn2–Mn2 pairs at 3.66 Å, none of Mn1–Mn1 at 3.66 Å and all of Mn2–Mn2 at 4.57 Å) lies 3.0 meV per Mn higher. The list leaves out further states, from +3.3 up."]}}